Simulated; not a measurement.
{"formula": "ZrSiTe", "space_group": "P4/nmm", "property": "vacancy", "of": {"defect": "Te vacancy", "charge": 0}, "method": {"name": "r²SCAN+rVV10 supercell, relaxed in a fixed cell", "program": "dft", "known_error": "In 25 pure metals the vacancy's energy was 0.3 eV from the measured one on average and up to 1.1 eV off; no alloy or metallic compound was checked, and of magnetic compounds only two oxides, whose O vacancies were 0.3 and 0.9 eV too high."}, "notes": ["It is in a supercell of 48 atoms that repeats every 10.4 Å.", "In the compound the chemical potential of Te is at most its element's, and wherever it is lower, the vacancy costs less by as much.", "The values leave out spin–orbit coupling."], "caution": "Some of these results are doubtful; see the notes after them.", "structure": {"origin_choice": 2, "cell": {"a": 3.683, "c": 9.877}, "sites": [["Zr", "2c", 0.25, 0.25, 0.2156], ["Si", "2a", 0.75, 0.25, 0], ["Te", "2c", 0.25, 0.25, 0.6485]], "relaxed_in": "r²SCAN+rVV10", "starting_structure": "a measured one from the Crystallography Open Database"}, "values": {"formation_energy_with_its_atom_put_in_its_element_eV": 3.11, "the_same_with_no_atom_moved_eV": 3.26, "element_as": "trigonal Te (space group P3_121)", "change_of_net_moment_muB": null}, "ground_state": {"method": "r²SCAN+rVV10", "program": "dft", "energy_above_hull_meV_per_atom": 0, "magnetic_order": "none"}, "notes_on_the_results": {"notes": ["Relaxing moves the nearest atoms: 4 Zr by 0.04 Å outwards.", "A learned potential (PET-OMat) gave DFT its first guess, and found no other low minimum by pushing the atoms around this vacancy.", "It came out with a moment of 1.1 μB, which isn't settled, since r²SCAN gives false moments to some non-magnetic metals."]}, "run_times": {"this_property": ["The learned potential PET-OMat, relaxations of a supercell with a vacancy (47 atoms, 1 defect position): 21 s on 16 vCPUs (Intel Xeon).", "r²SCAN+rVV10 relaxation in a fixed cell, 3 runs (16 k-points): from 13 s (48 atoms, 4 steps) to 41 s (47 atoms, spin-polarised, 4 steps) on 16 vCPUs (AMD EPYC), summing to 79 s.", "r²SCAN+rVV10 single point, 4 runs (47 atoms, spin-polarised): from 24 s (16 k-points) to 93 s (147 k-points) on 16 vCPUs (AMD EPYC), summing to 2.9 min.", "r²SCAN+rVV10 single point, 2 runs (6 atoms): 5 s (128 k-points) and 11 s (1,176 k-points) on 4 vCPUs (AMD EPYC).", "Together these used 74 vCPU-minutes.", "Its runs, timed or not, include those on the perfect crystal, but not any shared ones behind its element's energy."]}}